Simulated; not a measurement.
{"formula": "Sc4GaAsSe2", "space_group": "P2/m", "property": "Bader charges", "method": {"name": "r²SCAN, with Bader's analysis of the density", "program": "our DFT code", "known_error": "In our tests on over 100 crystals, our DFT code's and VASP's mean charges of an element differed by 0.01 e in the median, and by about 0.3 e at most, in perchlorates, where our DFT code's match a calculation with all the electrons."}, "notes": ["A Bader charge is not an oxidation state: in a salt it's usually smaller, and in an alloy it also counts how the atoms share the space.", "Our own script averages the atoms' charges, and gives any maximum of the density on a bond between two like atoms of a non-metal or metalloid to those atoms.", "Electrons between the atoms, as in an electride, count as an atom's unless the density has a maximum there."], "structure": {"cell": {"a": 6.752, "b": 3.802, "c": 6.814, "beta": 108.71}, "sites": [["Sc", "2m", 0.2513, 0, 0.7647], ["Sc", "2n", 0.2487, 0.5, 0.2435], ["Ga", "1a", 0, 0, 0], ["As", "1e", 0.5, 0.5, 0], ["Se", "1f", 0, 0.5, 0.5], ["Se", "1g", 0.5, 0, 0.5]], "relaxed_in": "r²SCAN", "starting_structure": "a calculated one from the Alexandria database"}, "values": {"mean_charges_e": {"Sc": 1.6, "Ga": -1.76, "As": -1.79, "Se": -1.43}, "mean_basin_volumes_Å3": {"Sc": 11.6, "Ga": 29.7, "As": 30.1, "Se": 29.7}}, "ground_state": {"method": "r²SCAN", "program": "our DFT code", "energy_above_hull_meV_per_atom": 55, "magnetic_order": "none"}, "run_times": {"this_property": ["Our DFT code, r²SCAN single point with Bader charges (8 atoms, 560 k-points): 14 s on 16 vCPUs (AMD EPYC)."]}}